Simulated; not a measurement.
{"title": "BH₂* → BH* + H*, at neighbouring atoms of two dimers in one row (Si–BH₂ and Si–H) on Si(001)-2×1", "sort": "decomposition of an adsorbed fragment", "process": "epitaxy on Si from the vapour, or its doping, pretreatment or contamination", "equation": "BH₂* → BH* + H*", "surface": "Si(001)-2×1: rows of dimers, eight to a cell. It is clean but for the reacting site. The site is neighbouring atoms of two dimers in one row (Si and Si), of which the first bears BH₂ and the second H. In the equation, * marks a group on the surface.", "series": [{"series": "decomposition of an adsorbed fragment, as the site changes (reaction: BH₂* → BH* + H*; crystal: Si; face: (001)-2×1; cover of the other sites: none; other atom's group: H)", "what_changes": "the site", "here": "at neighbouring atoms of two dimers in one row (Si–BH₂ and Si–H)"}, {"series": "decomposition of an adsorbed fragment, as the reaction changes (crystal: Si; face: (001)-2×1; cover of the other sites: none; site: neighbouring atoms of two dimers in one row; other atom's group: H)", "what_changes": "the reaction", "here": "BH₂* → BH* + H*, at neighbouring atoms of two dimers in one row (Si–BH₂ and Si–H)"}, {"series": "decomposition of an adsorbed fragment, as the crystal changes (reaction: BH₂* → BH* + H*; face: (001)-2×1; cover of the other sites: none; site: neighbouring atoms of two dimers in one row; other atom's group: H)", "what_changes": "the crystal", "here": "Si, at neighbouring atoms of two dimers in one row (Si–BH₂ and Si–H)"}], "method": {"slab": "The slab has 7 atomic layers, and was built at the bulk's r²SCAN+rVV10 lattice constants. Its lowest two layers are held, as is the underside's ending of H. The top's reconstruction and cover were chosen, and weren't tested against others. For this record DFT relaxed all but the 64 held atoms of the slab's 148 (BSi₁₁₂H₃₅), in a periodic cell of 15.37 by 15.37 Å at 90° (2.36 nm²) that is 22.5 Å high.", "dft": "Plane-wave PAW DFT in our DFT code, with a cutoff of 510 eV (around which the plane waves fade out), the single k-point (0.25, 0.25), Gaussian smearing of 0.02 eV and a dipole correction. Structures were converged on r²SCAN+rVV10's own forces, to 0.03 eV/Å unless a doubt says otherwise, by our optimiser, in which a learned potential only chooses the next point. Each energy is then a single point with a search for lower electronic states, magnetic ones included. The values in HSE06-D3(BJ), rev-vdW-DF2 and RPBE are such single points on r²SCAN+rVV10's structures, and not those methods' own minima or saddles. RPBE has no dispersion term, so can put a state that dispersion binds, as it does a large adsorbed molecule, far too high.", "search": "Paths were searched with the potential PET-MAD (PET-MAD-S 1.6, learned from r²SCAN without spin), with D3(BJ) added. From 10 choices of reacting atoms it relaxed 107 poses with the bonds half made, tried to climb from 14 of them to saddles, and drove the bonds from 10 other starts, and found 6 paths, repeats included. The choices were of these sorts: the group's H moves to a surface Si atom that is bonded to its site, and its B atom bonds to a surface Si atom that is bonded to its site; the group's H moves to a surface Si atom that is bonded to its site, and its B atom bonds to a surface Si atom that is two bonds from its site; the group's H moves to a surface Si atom that is bonded to its site, and its B atom bonds to a surface Si atom that is three or more bonds from its site; the group's H moves to a surface Si atom that is two bonds from its site, and its B atom bonds to a surface Si atom that is bonded to its site; the group's H moves to a surface Si atom that is two bonds from its site, and its B atom bonds to a surface Si atom that is three or more bonds from its site; the group's H moves to a surface Si atom that is three or more bonds from its site, and its B atom bonds to a surface Si atom that is bonded to its site; the group's H moves to a surface Si atom that is three or more bonds from its site, and its B atom bonds to a surface Si atom that is two bonds from its site; the group's H moves to a surface Si atom that is three or more bonds from its site, and its B atom bonds to a surface Si atom that is three or more bonds from its site. 4 of the lowest paths were then tried in DFT. The record gives one that runs downhill from the gas if there is one, and otherwise the lowest, preferring those without side reactions. Each saddle has a negative curvature in DFT, and was followed down on both sides. A lower path, or another reaction altogether, may exist.", "zero_point_terms": "They are harmonic, from the vibrations of 10 atoms at and around the reacting bonds, with all the others held. Each is for r²SCAN+rVV10's own states, and needn't suit a method whose value is between others."}, "known_errors": ["This sort of step missed our check against measurements. Against a barrier that we estimated from the measured lifetime of SiH₃ on Si(001) and an assumed prefactor, with zero-point terms added and the lowest of our mechanisms, r²SCAN+rVV10 was 0.34 eV too low (36% of its size). On the same structures the error was 0.34 eV (37%) in HSE06-D3(BJ), 0.53 eV (56%) in rev-vdW-DF2, 0.40 eV (43%) in RPBE.", "In 94 random steps of this kind, a second search with two to four times the tries found a path more than 0.1 eV lower, or one with no barrier, in 6, where barriers averaged 1.0 eV. Six slower ones hadn't ended, and neither search can find a mechanism that wasn't among its routes.", "On our structures, mostly of non-metals, VASP's single points repeated 133 of r²SCAN+rVV10's barriers to 0.008 eV on average (1% of their mean size), and 159 reaction energies to 0.012 eV (1%). A finer k-mesh moved such values by under 0.01 eV on average (under 1%), and by 0.17 eV at most.", "Energies are electronic ones, extrapolated to no smearing, with no zero-point, thermal or entropy terms and no spin–orbit coupling. They hold for this slab and coverage, and the slab's size wasn't varied for this case."], "doubts": ["Some of these results are doubtful; see the notes after them."], "reacting_bonds": {"site_and_mechanism": "the group's H moves to a surface Si atom that is three or more bonds from its site, and its B atom bonds to a surface Si atom that is two bonds from its site", "bonds_to_form": ["H148–Si8", "B146–Si7"], "bonds_to_break": ["B146–H148"]}, "outcome": "One saddle was found on the path.", "values": [{"quantity": "barrier", "definition": "The energy of the saddle less that of the surface before the step.", "eV": {"r²SCAN+rVV10": 1.35, "HSE06-D3(BJ)": 1.45, "rev-vdW-DF2": 1.35, "RPBE": 1.36}, "agreement": "The slab's 3 methods with dispersion span 0.10 eV, or 7% of r²SCAN+rVV10's value.", "zero_point_term_to_add_eV": {"r²SCAN+rVV10": -0.1}}, {"quantity": "reverse barrier", "definition": "The energy of the saddle less that of the path's end.", "eV": {"r²SCAN+rVV10": 2.1, "HSE06-D3(BJ)": 2.11, "rev-vdW-DF2": 1.96, "RPBE": 1.98}, "agreement": "The slab's 3 methods with dispersion span 0.15 eV, or 7% of r²SCAN+rVV10's value.", "zero_point_term_to_add_eV": {"r²SCAN+rVV10": -0.11}}, {"quantity": "reaction energy", "definition": "The energy of the path's end less that of the surface before the step. It's negative where the step releases energy. The product is the minimum in which this path ends, and may not be the lowest.", "eV": {"r²SCAN+rVV10": -0.75, "HSE06-D3(BJ)": -0.66, "rev-vdW-DF2": -0.61, "RPBE": -0.62}, "agreement": "The slab's 3 methods with dispersion agree on the sign, and span 0.14 eV, or 19% of r²SCAN+rVV10's value. RPBE, without dispersion, has the same sign as r²SCAN+rVV10.", "zero_point_term_to_add_eV": {"r²SCAN+rVV10": 0.01}}], "rate_constants": {"about": "log₁₀ of rates in s⁻¹ over one saddle at one site, by harmonic transition-state theory. Each takes its method's energies, and r²SCAN+rVV10's quantum vibrations of the atoms that the zero-point terms cover, with those under 50 cm⁻¹ raised to that. The spread is that of the methods with dispersion. It isn't the whole error, since tunnelling, other paths, anharmonic motion and the other atoms' entropy are left out. None is given where a barrier is too low for the theory, or from a molecule that the method binds by under 3kT. They haven't been checked against measurements, and aren't rates of growth or etching.", "tables": [{"of": "From the surface before the step over the saddle.", "rates": [{"celsius": 400, "log10_per_second": {"r²SCAN+rVV10": 3.5, "HSE06-D3(BJ)": 2.8, "rev-vdW-DF2": 3.5, "RPBE": 3.5}, "spread_in_decades": 0.7}, {"celsius": 600, "log10_per_second": {"r²SCAN+rVV10": 5.7, "HSE06-D3(BJ)": 5.2, "rev-vdW-DF2": 5.7, "RPBE": 5.7}, "spread_in_decades": 0.5}, {"celsius": 800, "log10_per_second": {"r²SCAN+rVV10": 7.1, "HSE06-D3(BJ)": 6.7, "rev-vdW-DF2": 7.1, "RPBE": 7.1}, "spread_in_decades": 0.4}, {"celsius": 1000, "log10_per_second": {"r²SCAN+rVV10": 8.1, "HSE06-D3(BJ)": 7.7, "rev-vdW-DF2": 8.1, "RPBE": 8.1}, "spread_in_decades": 0.4}]}, {"of": "Backwards from the path's end over the saddle.", "rates": [{"celsius": 400, "log10_per_second": {"r²SCAN+rVV10": -1.6, "HSE06-D3(BJ)": -1.7, "rev-vdW-DF2": -0.5, "RPBE": -0.7}, "spread_in_decades": 1.2}, {"celsius": 600, "log10_per_second": {"r²SCAN+rVV10": 1.9, "HSE06-D3(BJ)": 1.9, "rev-vdW-DF2": 2.7, "RPBE": 2.6}, "spread_in_decades": 0.8}, {"celsius": 800, "log10_per_second": {"r²SCAN+rVV10": 4.1, "HSE06-D3(BJ)": 4.1, "rev-vdW-DF2": 4.8, "RPBE": 4.7}, "spread_in_decades": 0.7}, {"celsius": 1000, "log10_per_second": {"r²SCAN+rVV10": 5.6, "HSE06-D3(BJ)": 5.6, "rev-vdW-DF2": 6.2, "RPBE": 6.1}, "spread_in_decades": 0.6}]}]}, "notes": ["A separate search over sites and conformers found no product of this equation alone that lies more than 0.05 eV below this path's.", "HSE06-D3(BJ)'s values are less sure, since the program warned of the surface before the step, the saddle and the path's end (dispersion reference change)."], "states": {"about": "All of these are r²SCAN+rVV10's, unless a key names another method. An atom's number is its place in the cell, and a bonded neighbour is any atom within about 1.3 times the sum of the covalent radii, which at a saddle can be a mere contact. Energies count from the surface before the step, with any arriving gas far away. An imaginary wavenumber is from DFT's curvature along a direction that the optimiser's model gave, so its size is a lower limit. Stiff vibrations are the harmonic ones above 1300 cm⁻¹, of the atoms around the reacting bonds alone. Bader's charges are left out where their basins were doubtful, and on a slab with covalent bonds between like atoms, where their signs can mislead. Löwdin's are on another scale, and are too positive by the electrons that their orbitals miss, as their mean shows. Atoms' moments are Hirshfeld's. A slab's gap and edges are those of the whole thin slab at its k-points, surface states and underside included, so they aren't the material's own. Those points omit Γ, so they can overstate even the slab's gap, and serve only to compare states. The dipole is the whole cell's, and is positive where its positive end is on top.", "in_order": [{"state": "the surface before the step", "is": "a minimum", "energy_eV": 0.0, "lengths_Å": {"H148–Si8": 3.02, "B146–Si7": 2.33, "B146–H148": 1.23}, "stiff_vibrations_per_cm": [2323, 2588], "bonded_neighbours_Å": {"Si7": "B146 2.33, Si23 2.36, Si8 2.38, Si19 2.39", "Si8": "Si20 2.38, Si24 2.38, Si7 2.38", "B146": "H147 1.20, H148 1.23, Si11 2.01, Si23 2.12, Si7 2.33", "H148": "B146 1.23"}, "loewdin_charges_e": {"Si7": 0.36, "Si8": -0.16, "B146": -0.56, "H148": 0.13, "mean of all atoms": 0.04}, "moments_muB": {"cell": 0.0, "Si16": -0.55, "Si12": 0.53}, "gap_eV": {"r²SCAN+rVV10": 0.56, "HSE06-D3(BJ)": 0.92}, "band_edges_from_the_vacuum_eV": {"r²SCAN+rVV10": {"highest_filled": -5.22, "lowest_empty": -4.65}, "HSE06-D3(BJ)": {"highest_filled": -5.37, "lowest_empty": -4.45}}, "dipole_e_Å": -0.25}, {"state": "the path's start", "is": "a minimum", "energy_eV": 0.0, "lengths_Å": {"H148–Si8": 3.02, "B146–Si7": 2.33, "B146–H148": 1.23}}, {"state": "the saddle", "is": "a saddle", "energy_eV": 1.35, "lengths_Å": {"H148–Si8": 1.9, "B146–Si7": 2.08, "B146–H148": 2.03}, "angles_deg": {"B146–H148–Si8": 135, "H148–B146–Si7": 49}, "imaginary_wavenumber_per_cm": 1103, "stiff_vibrations_per_cm": [1307, 2577], "bonded_neighbours_Å": {"Si7": "H148 1.69, B146 2.08, Si23 2.38, Si8 2.39, Si19 2.39", "Si8": "H148 1.90, Si24 2.35, Si20 2.38, Si7 2.39", "B146": "H147 1.20, Si11 2.00, Si7 2.08, Si23 2.13", "H148": "Si7 1.69, Si8 1.90"}, "loewdin_charges_e": {"Si7": 0.31, "Si8": -0.12, "B146": -0.52, "H148": 0.11, "mean of all atoms": 0.04}, "moments_muB": {"cell": 0.0, "Si16": -0.55, "Si12": 0.53}, "gap_eV": {"r²SCAN+rVV10": 0.63, "HSE06-D3(BJ)": 0.99}, "dipole_e_Å": -0.24, "other_bonds_since_the_reactants": "Si7–H148 formed"}, {"state": "the path's end", "is": "a minimum", "energy_eV": -0.75, "lengths_Å": {"H148–Si8": 1.49, "B146–Si7": 2.0, "B146–H148": 4.27}, "stiff_vibrations_per_cm": [2165, 2555], "bonded_neighbours_Å": {"Si7": "B146 2.00, Si8 2.39, Si19 2.42, Si23 2.42", "Si8": "H148 1.49, Si24 2.34, Si20 2.35, Si7 2.39", "B146": "H147 1.20, Si11 2.00, Si7 2.00, Si23 2.13", "H148": "Si8 1.49"}, "loewdin_charges_e": {"Si7": 0.23, "Si8": 0.17, "B146": -0.56, "H148": -0.04, "mean of all atoms": 0.04}, "moments_muB": {"cell": 0.0, "Si16": -0.55, "Si12": 0.54}, "gap_eV": {"r²SCAN+rVV10": 0.65, "HSE06-D3(BJ)": 1.01}, "dipole_e_Å": -0.22}]}, "structures": {"about": "Positions in Å of the reacting groups and the atoms that hold them, with the vacuum along +z. The slab is periodic in its plane, so two bonded atoms may be printed a cell apart. The minima and saddles are r²SCAN+rVV10's.", "the path's start": "Si7 8.66 3.95 14.71; Si8 10.97 3.87 15.30; Si11 8.52 7.59 14.98; Si19 7.78 1.90 13.88; Si20 11.43 2.07 13.82; Si23 7.79 5.78 13.50; Si24 11.49 5.65 13.80; B146 7.69 5.87 15.62; H147 6.52 5.77 15.85; H148 8.47 5.22 16.31", "the saddle": "Si7 8.57 4.01 14.70; Si8 10.91 3.93 15.17; Si11 8.54 7.51 15.05; Si19 7.79 1.90 13.88; Si20 11.42 2.02 13.84; Si23 7.77 5.87 13.44; Si24 11.47 5.72 13.73; B146 7.78 5.73 15.56; H147 6.65 5.63 15.95; H148 9.37 4.58 16.07", "the path's end": "Si7 8.43 4.03 15.04; Si8 10.82 3.90 14.99; Si11 8.47 7.49 15.04; Si19 7.78 1.99 13.91; Si20 11.43 1.99 13.78; Si23 7.78 5.75 13.47; Si24 11.50 5.75 13.72; B146 7.61 5.77 15.59; H147 6.42 5.79 15.78; H148 11.38 3.92 16.37"}, "notes_on_the_results": {"doubts": ["As relaxed, the surface differs from the surface as it was built and described: it has gained 1 Si–B bond."]}, "run_times": ["relaxations with the learned potential PET-MAD and D3(BJ) (148 atoms): 111 s on 8 vCPUs (AMD EPYC).", "r²SCAN+rVV10 relaxation in our DFT code, with the learned potential PET-MAD choosing the steps, 11 runs (148 to 151 atoms): 103 to 1,387 s each on 16 vCPUs (AMD EPYC, Intel Xeon).", "r²SCAN+rVV10 single point in our DFT code, with a search for lower electronic states, 13 runs (148 atoms): 262 to 780 s each on 16 vCPUs (AMD EPYC, Intel Xeon).", "search for the step's paths with the learned potential PET-MAD and D3(BJ) (148 atoms): 2,175 s on 16 vCPUs (AMD EPYC).", "r²SCAN+rVV10 search for saddles and their ends in our DFT code, with the learned potential PET-MAD choosing the steps (148 atoms): 2,887 s on 16 vCPUs (AMD EPYC).", "rev-vdW-DF2 single point in our DFT code, with a search for lower electronic states (148 atoms): 230 s on 16 vCPUs (Intel Xeon).", "RPBE single point in our DFT code, with a search for lower electronic states (148 atoms): 150 s on 16 vCPUs (Intel Xeon).", "HSE06-D3(BJ) single point in our DFT code, with a search for lower electronic states (148 atoms): 23 s on one H100.", "rev-vdW-DF2 single points on 2 structures in our DFT code, with a search for lower electronic states (148 atoms): 201 s on 16 vCPUs (AMD EPYC).", "RPBE single points on 2 structures in our DFT code, with a search for lower electronic states (148 atoms): 331 s on 16 vCPUs (Intel Xeon).", "HSE06-D3(BJ) single points on 2 structures in our DFT code, with a search for lower electronic states (148 atoms): 2,004 s on 16 vCPUs (Intel Xeon).", "r²SCAN+rVV10 force constants by finite differences in our DFT code, 3 runs (148 atoms): 2,834 to 6,768 s each on 16 vCPUs (AMD EPYC, Intel Xeon).", "search for the lowest product with the learned potential PET-MAD and D3(BJ) (148 atoms): 723 s on 16 vCPUs (AMD EPYC)."]}